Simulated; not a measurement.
{"material": "amorphous Y₃₇Hf₃₃Zr₃₀ oxide", "family": "amorphous high-κ oxides", "design": {"base": "Zr", "second": "Y", "second_percent": 37, "third": "Hf", "third_percent": 33, "fourth": null, "fourth_percent": 0, "nitrogen": 0}, "nominal_atomic_percent": {"Hf": 11.72, "O": 64.48, "Y": 13.14, "Zr": 10.66}, "method": "One cell of this glass, which learned potentials quenched from the melt and DFT then relaxed. One cell's values scatter about the glass's. Springs kept the hot anions from pairing. So fast a quench leaves more disorder than a real glass has, and the composition may really crystallise or unmix. VASP then calculated the cells in r²SCAN+rVV10 at one k-point, without spin. A cell counts as relaxed if no force is over 0.15 eV/Å. A learned potential proposes how the ions follow a strain or a field, and directions in which it slides are pinned. That can leave one cell's modulus a fifth too high. The moduli are Voigt's averages, an upper bound. Neighbours are counted within 1.32 times the cation's usual distance to its three nearest anions, and their means are over the cations. The mean bond length averages each kind of bond's median. The formation energy is from the elements' crystals and molecules, whose runs had their own cutoff and k-meshes, with no correction. The electrons' responses are plain r²SCAN's. The spectrum is of independent electrons on a finer mesh, with the empty bands raised by HSE06's shift. Tauc's line is fitted where α is 30,000 to 200,000 per cm, and no gap is given where it ends well below the cells' lowest transitions. The index is at 633 nm, from ε∞ in a finite field, with that spectrum's dispersion.", "check_against_measurements": {"summary": "Against measurements on dense films and bulk glasses of oxides and oxynitrides, this method's mean error, and its root-mean-square error in a change, were: density 1% low and 5% (45 cases); Young's modulus 18% low and 21% (29 cases); index 1% high and 3% (34 cases); dielectric constant κ 3% low and 37% (76 cases); Tauc gap 13% low and 23% (31 cases, and 1 with no value). Over amorphous materials of all sorts, they were 1% high and 2% for 50 bond lengths, and 1% high and 13% for 53 coordination numbers. No formation energy or thermal conductivity was compared.", "properties": {"density": {"bar": "met", "least_change_taken_as_resolved": "12%"}, "Young's modulus": {"bar": "missed, with an error in a change of 21% (23% among films), against a bar of 11% and 64% for predicting no change", "least_change_taken_as_resolved": "26%"}, "refractive index": {"bar": "missed, with an error in a change of 4.1% among films, against a bar of 3.5% and 19% for predicting no change", "least_change_taken_as_resolved": "7%"}, "dielectric constant κ": {"bar": "missed, with an error in a change of 37% (45% among films), against a bar of 15% and 90% for predicting no change", "least_change_taken_as_resolved": "57%"}, "Tauc gap": {"bar": "missed, with an error in a change of 23%, against a bar of 9% and 39% for predicting no change", "least_change_taken_as_resolved": "26%"}, "mean bond length": {"bar": "missed, with an error in a change of 2.7% among films, against a bar of 2% and 22% for predicting no change", "least_change_taken_as_resolved": "4%"}, "mean coordination number": {"bar": "missed, with an error in a change of 13% (15% among films), against a bar of 10% and 69% for predicting no change", "least_change_taken_as_resolved": "17%"}}}, "known_limit": "In the comparison with measurements, five of nine films with much La or Zr had a calculated κ of 1.6 to 1.8 times the measured one, though two of LaLuO₃ had a third too little. So a rise in κ that comes from adding either may not be real.", "atoms_in_the_cell": {"Hf": 12, "O": 64, "Y": 12, "Zr": 11}, "density_g_per_cm3": 6.641, "youngs_modulus_gpa": 111.491, "mean_coordination": 6.571, "mean_bond_length_angstrom": 2.204, "formation_energy_ev_per_atom": -3.747, "static_dielectric_constant": 20.476, "refractive_index": 2.068, "tauc_gap_ev": 5.309, "bulk_modulus_gpa": 118.322, "shear_modulus_gpa": 41.51, "electronic_dielectric_constant": 4.147, "hse06_gap_between_levels_at_gamma_ev": 5.082, "failures": [], "structure_from_the_learned_potential": {"cubic_cell_side_angstrom": 10.972, "positions_angstrom": {"Hf": [[3.984, 0.214, 9.567], [10.683, 6.889, 6.73], [6.844, 1.237, 7.81], [4.387, 10.491, 2.713], [4.472, 9.582, 6.132], [10.18, 10.286, 6.287], [1.413, 0.603, 3.401], [9.485, 0.614, 1.301], [1.942, 2.854, 1.246], [2.855, 5.958, 1.381], [6.817, 5.994, 0.422], [4.68, 8.381, 0.029]], "O": [[7.288, 2.29, 9.563], [0.703, 5.666, 10.819], [0.047, 10.472, 1.917], [1.24, 2.848, 10.319], [10.181, 7.9, 0.896], [0.426, 10.376, 4.68], [5.595, 1.165, 2.616], [0.596, 8.759, 6.59], [0.646, 8.755, 10.046], [9.771, 5.672, 5.446], [8.442, 10.937, 7.794], [8.562, 1.212, 2.986], [9.154, 2.668, 0.844], [9.275, 5.036, 2.995], [3.528, 4.055, 0.955], [2.778, 7.832, 0.565], [6.688, 6.014, 2.398], [3.354, 4.424, 5.981], [3.475, 10.869, 4.684], [9.927, 0.224, 10.29], [2.831, 4.806, 8.877], [6.144, 8.513, 6.872], [5.062, 2.712, 7.695], [7.518, 5.228, 6.52], [1.127, 6.729, 8.297], [3.862, 9.12, 9.399], [0.248, 2.023, 2.315], [9.166, 8.377, 6.28], [10.01, 3.054, 8.953], [1.222, 7.311, 2.564], [4.717, 6.21, 0.152], [5.084, 8.579, 2.039], [8.864, 8.035, 8.936], [6.062, 10.957, 9.303], [6.914, 5.048, 9.493], [8.569, 10.804, 5.15], [3.277, 8.117, 7.023], [6.605, 7.849, 10.369], [0.73, 4.097, 7.059], [5.78, 5.482, 4.672], [5.033, 5.717, 7.629], [5.109, 2.784, 4.823], [1.4, 4.542, 2.374], [1.417, 6.432, 5.592], [8.876, 5.654, 0.142], [6.422, 3.849, 0.746], [3.98, 5.963, 2.922], [7.464, 3.537, 3.824], [7.77, 10.779, 0.735], [4.568, 10.51, 0.555], [3.482, 10.908, 7.481], [10.245, 3.045, 4.888], [9.861, 5.647, 8.351], [4.38, 2.006, 10.343], [3.895, 8.139, 4.663], [1.955, 0.214, 9.816], [5.839, 9.701, 4.234], [1.918, 2.124, 4.681], [7.447, 7.583, 4.274], [0.374, 0.375, 7.54], [2.865, 1.325, 2.089], [7.499, 2.599, 6.46], [5.88, 0.257, 6.288], [2.378, 9.776, 2.649]], "Y": [[1.771, 8.404, 4.501], [6.194, 1.381, 0.489], [4.756, 4.064, 9.736], [6.887, 1.348, 4.462], [1.887, 9.261, 8.326], [1.301, 4.209, 4.901], [7.044, 6.779, 8.085], [10.62, 5.968, 1.765], [5.379, 4.066, 2.857], [9.399, 3.82, 6.785], [8.015, 9.882, 9.722], [3.575, 1.758, 6.026]], "Zr": [[9.41, 3.02, 3.121], [5.416, 7.385, 3.619], [5.669, 4.161, 6.314], [7.91, 5.606, 4.405], [1.043, 8.882, 1.127], [10.349, 7.181, 9.917], [7.452, 9.206, 5.488], [0.834, 4.552, 9.024], [8.488, 3.703, 10.233], [3.011, 6.048, 7.186], [0.282, 1.228, 9.31]]}}, "structure_relaxed_by_dft": {"cubic_cell_side_angstrom": 10.94, "positions_angstrom": {"Hf": [[3.965, 0.215, 9.547], [10.624, 6.885, 6.73], [6.81, 1.244, 7.788], [4.372, 10.465, 2.698], [4.445, 9.563, 6.117], [10.143, 10.257, 6.262], [1.408, 0.59, 3.391], [9.45, 0.591, 1.292], [1.956, 2.822, 1.244], [2.828, 5.936, 1.369], [6.803, 5.978, 0.421], [4.674, 8.354, 0.026]], "O": [[7.274, 2.285, 9.531], [0.743, 5.658, 10.807], [0.052, 10.437, 1.921], [1.241, 2.838, 10.296], [10.145, 7.887, 0.896], [0.422, 10.33, 4.658], [5.57, 1.187, 2.602], [0.58, 8.737, 6.585], [0.646, 8.741, 10.023], [9.748, 5.648, 5.448], [8.409, 10.876, 7.741], [8.515, 1.21, 2.955], [9.143, 2.653, 0.838], [9.261, 5.026, 3.002], [3.538, 4.031, 0.977], [2.779, 7.805, 0.553], [6.687, 6.002, 2.396], [3.346, 4.409, 5.97], [3.453, 10.84, 4.671], [9.89, 0.199, 10.253], [2.826, 4.798, 8.863], [6.107, 8.501, 6.875], [5.048, 2.681, 7.673], [7.496, 5.215, 6.506], [1.113, 6.717, 8.285], [3.844, 9.092, 9.364], [0.255, 2.005, 2.296], [9.129, 8.354, 6.228], [9.981, 3.028, 8.922], [1.242, 7.273, 2.551], [4.715, 6.188, 0.147], [5.069, 8.556, 2.029], [8.873, 7.996, 8.858], [6.041, 10.929, 9.273], [6.905, 5.036, 9.464], [8.556, 10.789, 5.108], [3.242, 8.107, 6.987], [6.602, 7.83, 10.32], [0.754, 4.061, 7.049], [5.755, 5.468, 4.661], [5.012, 5.705, 7.619], [5.082, 2.777, 4.799], [1.395, 4.511, 2.369], [1.4, 6.414, 5.599], [8.865, 5.646, 0.145], [6.423, 3.848, 0.741], [3.976, 5.942, 2.904], [7.441, 3.531, 3.805], [7.735, 10.721, 0.728], [4.557, 10.478, 0.549], [3.471, 10.895, 7.461], [10.206, 3.026, 4.871], [9.848, 5.595, 8.346], [4.36, 2.009, 10.326], [3.879, 8.118, 4.644], [1.94, 0.217, 9.806], [5.81, 9.68, 4.214], [1.894, 2.129, 4.652], [7.411, 7.569, 4.293], [0.382, 0.378, 7.509], [2.872, 1.293, 2.086], [7.475, 2.592, 6.438], [5.884, 0.239, 6.259], [2.38, 9.734, 2.643]], "Y": [[1.76, 8.373, 4.503], [6.184, 1.381, 0.487], [4.749, 4.062, 9.709], [6.865, 1.361, 4.443], [1.874, 9.252, 8.305], [1.275, 4.21, 4.878], [7.007, 6.768, 8.054], [10.589, 5.953, 1.763], [5.346, 4.039, 2.832], [9.371, 3.797, 6.766], [7.982, 9.826, 9.685], [3.541, 1.769, 6.004]], "Zr": [[9.379, 3.01, 3.092], [5.403, 7.362, 3.61], [5.639, 4.158, 6.292], [7.881, 5.595, 4.395], [1.053, 8.861, 1.123], [10.332, 7.153, 9.894], [7.41, 9.224, 5.494], [0.835, 4.524, 9.008], [8.473, 3.703, 10.199], [2.986, 6.033, 7.167], [0.265, 1.225, 9.279]]}}, "run_times": ["melt and quench on the learned potential PET-MAD-S 1.6 (with VASP's single points, to correct its pressure), 6 runs (96 to 104 atoms): 3,827 to 6,324 s each on 4 vCPUs (Intel Xeon).", "r²SCAN+rVV10 relaxation in VASP, 6 runs (96 to 104 atoms): 226 to 571 s each on 16 vCPUs (AMD EPYC, Intel Xeon).", "r²SCAN response to a field in VASP, 4 runs (99 to 104 atoms): 1,724 to 2,343 s each on 16 vCPUs (AMD EPYC, Intel Xeon).", "r²SCAN+rVV10 force constants in VASP, 4 runs (99 to 104 atoms): 506 to 872 s each on 16 vCPUs (AMD EPYC, Intel Xeon).", "r²SCAN+rVV10 elastic constants in VASP, 6 runs (96 to 104 atoms): 928 to 1,851 s each on 16 vCPUs (AMD EPYC).", "HSE06 levels in VASP, 4 runs (99 to 104 atoms): 217 to 479 s each on 16 vCPUs (AMD EPYC, Intel Xeon).", "r²SCAN optical spectrum in VASP, 4 runs (99 to 104 atoms): 576 to 986 s each on 16 vCPUs (AMD EPYC, Intel Xeon)."]}